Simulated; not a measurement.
{"formula": "Ra2FePuO6", "space_group": "Fm-3m", "property": "Bader charges", "method": {"name": "r²SCAN+U (U = 2.5 eV on Fe and 1 eV on Pu), with Bader's analysis of the density", "program": "our DFT code", "known_error": "In our tests on over 100 crystals, our DFT code's and VASP's mean charges of an element differed by 0.01 e in the median, and by about 0.3 e at most, in perchlorates, where our DFT code's match a calculation with all the electrons."}, "notes": ["A Bader charge is not an oxidation state: in a salt it's usually smaller, and in an alloy it also counts how the atoms share the space.", "Our own script averages the atoms' charges, and gives any maximum of the density on a bond between two like atoms of a non-metal or metalloid to those atoms.", "The values leave out spin–orbit coupling.", "The remaining notes are on the crystal's structure and ground state.", "Nearly all the compounds of Ra from which the hull is built are copies of like elements' compounds, so a missing competing phase is likelier than usual.", "In our tests on oxides, the gap in r²SCAN with a U missed measured ones by 0.5 eV on average, and was about as often too wide as too narrow.", "r²SCAN+U can choose the wrong magnetic order, or give one to a crystal that really has none."], "caution": "The crystal's structure or ground state is in some doubt; see the notes after the results.", "values": {"mean_charges_e": {"Ra": 1.62, "Fe": 1.93, "Pu": 2.5, "O": -1.28}, "mean_basin_volumes_Å3": {"Ra": 24.6, "Fe": 7.8, "Pu": 14.3, "O": 13.2}}, "structure": {"cell": {"a": 8.436}, "sites": [["Ra", "8c", 0.25, 0.25, 0.25], ["Fe", "4a", 0, 0, 0], ["Pu", "4b", 0.5, 0.5, 0.5], ["O", "24e", 0.2444, 0, 0]], "relaxed_in": "r²SCAN+U (U = 2.5 eV on Fe and 1 eV on Pu)", "starting_structure": "a guess, made by putting other elements into another crystal's structure, with its cell estimated from like compounds, by learned potentials and a fit to DFT's volumes"}, "ground_state": {"method": "r²SCAN+U", "program": "our DFT code", "energy_above_hull_meV_per_atom": 0, "magnetic_order": "ferromagnetic"}, "notes_on_the_results": {"notes": ["The remaining notes are on the crystal's structure and ground state.", "The ground state's moments on plutonium are the spins alone, without the orbital moments that spin–orbit coupling brings. The real moments on plutonium, and their order, may be quite different, or they may vanish."]}, "run_times": {"this_property": ["Our DFT code, r²SCAN+U single point with Bader charges (10 atoms, 8×8×8 k-mesh, spin-polarised): 52 s on 16 vCPUs (Intel Xeon)."]}}